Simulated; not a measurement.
{"material": "amorphous Nb₀.₇Ta₀.₃O₂.₁₄N₀.₂₄ on 4H-SiC", "family": "amorphous insulators on GaN and silicon carbide", "design": {"channel": "4H-SiC", "host": "Nb", "guest": "Ta", "share": 0.3, "nitrogen": 0.1}, "what": "one cell of amorphous Nb₀.₇Ta₀.₃O₂.₁₄N₀.₂₄", "formula": "Nb21Ta9N8O63", "method": "Quenched from the melt with the learned potential PET-MAD, which also gave the vibrations, and relaxed with its cell in r²SCAN (our DFT code). The gap with vibrations is from one snapshot, so its difference from the gap at rest is noisy. A gap is at Γ. It passes over one filled level for every 20 anions, and up to as many empty ones that are spread over fewer than ten atoms. The optical permittivity is from r²SCAN in VASP.", "check_against_measurements": {"summary": "Barriers for holes were compared with 18 photoemission values from three groups, mostly of simple oxides on GaN. A change of insulator within one group's values was 0.63 eV off, against 1.03 eV for predicting no change, but among the metal oxides alone it was hardly better than predicting no change. Barriers for electrons failed the same check (1.6 eV off, no better than no change), and oxynitrides, the interface's own dipole and the other properties are unchecked.", "properties": {"barrier for holes": {"bar": "missed, with an error in a change of 0.63 eV, where 0.5 was allowed and predicting no change gives 1.03", "least_change_taken_as_resolved": "0.65 eV"}}, "failed": {"barrier for electrons": "an error in a change of 1.63 eV, against a bar of 0.50 and 1.60 for predicting no change"}}, "known_limit": "Against 12 measured cases on GaN and SiC, ten of this method's conduction edges were within about 0.8 eV, as often high as low. MgO's was about 3 eV too low, and that of an oxide of Al and Ti 1.5 eV too high. So a change in the barrier for electrons between insulators was no better than predicting none.", "caveats": ["By our own rule, a cell is partly crystallised if its cations' strongest Bragg peak is over half a perfect crystal's. Glassy ones have 0.15 to 0.4 of it, and some lie between.", "The hybrid's gaps of these glasses can miss those of real films by about 2 eV either way. Silica's is 9.9 eV against a measured 8.9 (Afanas'ev and Stesmans, 2000), and MgO's barriers on GaN are 2.3 eV for holes and 0.1 for electrons, against a measured 1.2 and 2.8 (Supardan and colleagues, 2019)."], "quench_ps": 14.7, "partly_crystallised": false, "gap_ev": {"r2scan": 2.862, "hse06": 3.749, "dielectric_dependent_pbe0": 4.76, "dielectric_dependent_pbe0_with_vibrations": 4.656}, "cations": {"Nb": {"anions_around": 5.429, "median_bond_angstrom": 1.959}, "Ta": {"anions_around": 5.333, "median_bond_angstrom": 1.966}}, "largest_force_left_ev_angstrom": 0.044, "structure_from_learned_potential": {"lattice_angstrom": [[12.309, 0.0, 0.0], [0.0, 12.309, 0.0], [0.0, 0.0, 12.309]], "sites_fractional": [["Nb", 0.0455, 0.8886, 0.8248], ["Nb", 0.5018, 0.3777, 0.109], ["O", 0.4182, 0.7552, 0.3331], ["O", 0.0135, 0.935, 0.4541], ["Ta", 0.1061, 0.9412, 0.5916], ["O", 0.4697, 0.3632, 0.556], ["O", 0.7169, 0.047, 0.6188], ["Ta", 0.879, 0.8794, 0.4151], ["O", 0.6026, 0.5361, 0.5993], ["O", 0.9665, 0.0032, 0.6698], ["Nb", 0.5819, 0.715, 0.5888], ["N", 0.8551, 0.4901, 0.4639], ["O", 0.1939, 0.6103, 0.5286], ["O", 0.2755, 0.8276, 0.9395], ["Ta", 0.7182, 0.5548, 0.7258], ["Nb", 0.8867, 0.3668, 0.5656], ["O", 0.9633, 0.2186, 0.9111], ["O", 0.7617, 0.5947, 0.2595], ["O", 0.8706, 0.8689, 0.2488], ["N", 0.0141, 0.99, 0.9296], ["Nb", 0.6865, 0.27, 0.3669], ["O", 0.2519, 0.4171, 0.6214], ["O", 0.4513, 0.4885, 0.7436], ["O", 0.985, 0.6013, 0.6302], ["O", 0.8949, 0.8381, 0.7826], ["O", 0.3715, 0.2117, 0.6727], ["O", 0.9481, 0.2828, 0.6898], ["N", 0.7608, 0.9851, 0.4048], ["Nb", 0.879, 0.705, 0.2312], ["O", 0.041, 0.7991, 0.6474], ["Ta", 0.4037, 0.6025, 0.2714], ["Ta", 0.3722, 0.3669, 0.6865], ["N", 0.6126, 0.6684, 0.9647], ["Nb", 0.2359, 0.686, 0.8705], ["Ta", 0.2707, 0.4015, 0.9647], ["O", 0.3978, 0.6609, 0.8802], ["O", 0.6539, 0.4841, 0.8395], ["O", 0.5618, 0.2458, 0.0443], ["N", 0.875, 0.7189, 0.3988], ["Ta", 0.7421, 0.903, 0.1299], ["Nb", 0.818, 0.9725, 0.7044], ["O", 0.1869, 0.0716, 0.5681], ["O", 0.3061, 0.0624, 0.8597], ["O", 0.8049, 0.2747, 0.4756], ["Nb", 0.6172, 0.8065, 0.8657], ["O", 0.2097, 0.6181, 0.7278], ["O", 0.7774, 0.7377, 0.1065], ["O", 0.7869, 0.1895, 0.0367], ["O", 0.6022, 0.6567, 0.4323], ["O", 0.7904, 0.4316, 0.6657], ["Nb", 0.7712, 0.5998, 0.4237], ["O", 0.4043, 0.5416, 0.4202], ["Nb", 0.3385, 0.9186, 0.8331], ["Ta", 0.052, 0.2913, 0.8063], ["O", 0.6063, 0.1687, 0.4409], ["O", 0.0823, 0.4384, 0.7612], ["Nb", 0.674, 0.1806, 0.1312], ["O", 0.6793, 0.8796, 0.9925], ["N", 0.5991, 0.8532, 0.5258], ["Nb", 0.6513, 0.6234, 0.1061], ["O", 0.6473, 0.8318, 0.2493], ["O", 0.5244, 0.6553, 0.1767], ["O", 0.6358, 0.473, 0.0945], ["O", 0.8422, 0.8558, 0.575], ["O", 0.4884, 0.8828, 0.8641], ["O", 0.8517, 0.9924, 0.078], ["O", 0.2798, 0.6044, 0.2069], ["Nb", 0.6419, 0.0155, 0.482], ["O", 0.4585, 0.4687, 0.9778], ["Nb", 0.5479, 0.8232, 0.3627], ["O", 0.522, 0.9703, 0.3759], ["O", 0.8092, 0.0567, 0.8351], ["O", 0.7593, 0.6645, 0.587], ["O", 0.2312, 0.5518, 0.951], ["O", 0.9988, 0.654, 0.1851], ["N", 0.5991, 0.684, 0.7488], ["O", 0.834, 0.6376, 0.7798], ["O", 0.3474, 0.3386, 0.0829], ["O", 0.2995, 0.785, 0.7442], ["O", 0.2225, 0.8434, 0.5396], ["Nb", 0.2728, 0.0962, 0.6988], ["Nb", 0.1121, 0.51, 0.6253], ["Nb", 0.9008, 0.7269, 0.6628], ["O", 0.1562, 0.2001, 0.7567], ["O", 0.6493, 0.0321, 0.1526], ["O", 0.4258, 0.6984, 0.5793], ["O", 0.6979, 0.8795, 0.7614], ["O", 0.372, 0.9821, 0.6836], ["N", 0.1656, 0.9529, 0.7447], ["O", 0.3281, 0.3472, 0.8375], ["Nb", 0.5267, 0.4777, 0.481], ["Nb", 0.2741, 0.7163, 0.6037], ["O", 0.7707, 0.2036, 0.2623], ["Nb", 0.5109, 0.5657, 0.8687], ["O", 0.1382, 0.3381, 0.9468], ["Ta", 0.8957, 0.0874, 0.9552], ["O", 0.458, 0.4569, 0.231], ["O", 0.592, 0.2887, 0.2341], ["O", 0.642, 0.4247, 0.3958], ["O", 0.0391, 0.4077, 0.5397], ["O", 0.0935, 0.7498, 0.8792]]}, "structure_after_r2scan": {"lattice_angstrom": [[12.528, 0.161, -0.658], [0.161, 12.564, 0.359], [-0.658, 0.359, 12.254]], "sites_fractional": [["Nb", 0.053, 0.8852, 0.8328], ["Nb", 0.5249, 0.3761, 0.1229], ["O", 0.4195, 0.7626, 0.3], ["O", 0.9862, 0.954, 0.4634], ["Ta", 0.0894, 0.949, 0.5995], ["O", 0.4608, 0.3592, 0.563], ["O", 0.7086, 0.0278, 0.6171], ["Ta", 0.8621, 0.8838, 0.421], ["O", 0.5978, 0.5435, 0.5836], ["O", 0.9656, 0.9887, 0.6878], ["Nb", 0.5471, 0.7137, 0.5742], ["N", 0.8272, 0.4928, 0.4685], ["O", 0.1653, 0.6211, 0.5288], ["O", 0.3057, 0.8138, 0.9409], ["Ta", 0.7246, 0.5645, 0.7232], ["Nb", 0.878, 0.3766, 0.5766], ["O", 0.9831, 0.2036, 0.9225], ["O", 0.7569, 0.6158, 0.2665], ["O", 0.8592, 0.8782, 0.2578], ["N", 0.0253, 0.9754, 0.9413], ["Nb", 0.6869, 0.2603, 0.3802], ["O", 0.2487, 0.4291, 0.6127], ["O", 0.4552, 0.4805, 0.7389], ["O", 0.9844, 0.5989, 0.647], ["O", 0.9062, 0.8256, 0.7922], ["O", 0.3502, 0.2164, 0.6699], ["O", 0.9486, 0.2967, 0.7093], ["N", 0.7294, 0.9668, 0.4034], ["Nb", 0.8763, 0.7187, 0.2442], ["O", 0.0384, 0.7962, 0.6531], ["Ta", 0.4137, 0.6135, 0.2476], ["Ta", 0.367, 0.3665, 0.6849], ["N", 0.62, 0.6633, 0.9542], ["Nb", 0.2534, 0.6793, 0.8699], ["Ta", 0.2912, 0.3931, 0.9638], ["O", 0.4109, 0.6517, 0.8655], ["O", 0.6623, 0.4936, 0.8369], ["O", 0.6205, 0.2804, 0.0395], ["N", 0.8746, 0.7269, 0.4141], ["Ta", 0.7278, 0.9068, 0.1137], ["Nb", 0.8147, 0.9587, 0.7144], ["O", 0.1552, 0.081, 0.5749], ["O", 0.3203, 0.0525, 0.8578], ["O", 0.8016, 0.2719, 0.4965], ["Nb", 0.6106, 0.7956, 0.854], ["O", 0.2101, 0.6162, 0.7284], ["O", 0.7769, 0.747, 0.1068], ["O", 0.83, 0.1701, 0.0571], ["O", 0.6043, 0.6821, 0.4206], ["O", 0.7887, 0.4408, 0.6728], ["Nb", 0.764, 0.6215, 0.4317], ["O", 0.4151, 0.5463, 0.4004], ["Nb", 0.3349, 0.9108, 0.8273], ["Ta", 0.0638, 0.2845, 0.8246], ["O", 0.605, 0.1606, 0.4419], ["O", 0.1034, 0.4281, 0.7671], ["Nb", 0.7141, 0.1902, 0.1318], ["O", 0.6406, 0.88, 0.9897], ["N", 0.5694, 0.853, 0.5215], ["Nb", 0.6555, 0.631, 0.1081], ["O", 0.6366, 0.8402, 0.2301], ["O", 0.5249, 0.6632, 0.1557], ["O", 0.647, 0.4848, 0.1123], ["O", 0.8353, 0.8549, 0.5833], ["O", 0.4848, 0.8717, 0.8194], ["O", 0.8409, 0.9671, 0.048], ["O", 0.2906, 0.6115, 0.1719], ["Nb", 0.6202, 0.0032, 0.4783], ["O", 0.4703, 0.4583, 0.9713], ["Nb", 0.5447, 0.8309, 0.3397], ["O", 0.5085, 0.9734, 0.353], ["O", 0.8244, 0.0631, 0.8248], ["O", 0.7669, 0.6638, 0.5908], ["O", 0.2539, 0.5408, 0.9485], ["O", 0.9956, 0.665, 0.2168], ["N", 0.6014, 0.6901, 0.7282], ["O", 0.841, 0.6341, 0.7881], ["O", 0.3805, 0.3266, 0.0852], ["O", 0.2883, 0.7835, 0.7408], ["O", 0.1933, 0.8545, 0.5408], ["Nb", 0.2625, 0.1002, 0.6991], ["Nb", 0.1068, 0.5099, 0.6333], ["Nb", 0.906, 0.7252, 0.6717], ["O", 0.1527, 0.1912, 0.7711], ["O", 0.6708, 0.0489, 0.1416], ["O", 0.3943, 0.7021, 0.5677], ["O", 0.7129, 0.8746, 0.785], ["O", 0.3485, 0.9879, 0.6716], ["N", 0.1662, 0.9486, 0.7545], ["O", 0.3328, 0.3443, 0.835], ["Nb", 0.5209, 0.4624, 0.4819], ["Nb", 0.2485, 0.7214, 0.6005], ["O", 0.7812, 0.2175, 0.278], ["Nb", 0.5195, 0.5496, 0.8652], ["O", 0.1616, 0.3287, 0.9596], ["Ta", 0.9109, 0.0745, 0.9561], ["O", 0.4753, 0.4716, 0.2179], ["O", 0.5881, 0.2763, 0.2377], ["O", 0.6234, 0.3987, 0.4059], ["O", 0.0238, 0.4153, 0.5496], ["O", 0.1172, 0.746, 0.8832]]}, "run_times": ["r²SCAN and HSE06 on the channel's crystal in our DFT code (8 atoms): 8 s on 16 vCPUs (Intel Xeon).", "melt, quench and vibrations of the glass with PET-MAD, 6 runs (101 atoms): 1,889 to 2,760 s each on 4 vCPUs (AMD EPYC).", "r²SCAN relaxation of the glass in our DFT code, 6 runs (101 atoms): 226 to 754 s each on 16 vCPUs (Intel Xeon).", "levels of the glass in our DFT code, once with HSE06 and twice with dielectric-dependent PBE0, 6 runs (101 atoms): 436 to 620 s each on 16 vCPUs (Intel Xeon).", "melt and quench of the insulator on the channel with PET-MAD, 10 runs (271 atoms): 538 to 1,910 s each on 16 vCPUs (AMD EPYC, Intel Xeon).", "r²SCAN relaxation of the stack in our DFT code, 10 runs (367 atoms): 286 to 766 s each on 16 vCPUs (Intel Xeon)."]}